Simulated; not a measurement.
{"formula": "MnCoZn", "space_group": "P3m1", "property": "plasma frequency and Fermi velocity", "method": {"name": "r²SCAN", "program": "The DFT code and BoltzTraP2 26.3.1", "known_error": "In our tests on 28 metals, its plasma frequencies missed the measured ones by 13% in the median and were mostly too high, most of all in the magnets Fe and FeSn, at 1.7 and 2.6 times the measured."}, "notes": ["BoltzTraP2 interpolated the bands from 582 irreducible k-points. The sums over the Fermi surface are at 300 K, without spin–orbit coupling. The plasma frequency is Drude's, unscreened. All electrons are taken to have one mean free path λ, which isn't calculated. Correlations that make electrons heavier are left out.", "These are the figures of the magnetic order that is given, and can change much with that order.", "The remaining notes are on the crystal's structure and ground state.", "r²SCAN puts the magnetic metals Cr, Fe and Co too low in energy beside many of their compounds, so one that has been made can seem unstable, most of all where that element is among its competing phases.", "r²SCAN can give a metal moments that are too large, or that the real one lacks, and can choose the wrong order.", "r²SCAN's large moments on Mn made several metals' volumes over 5% too large in our tests."], "structure": {"cell": {"a": 4.143, "c": 2.569}, "sites": [["Mn", "1a", 0, 0, 0], ["Co", "1b", "1/3", "2/3", 0.303], ["Zn", "1c", "2/3", "1/3", 0.6127]], "relaxed_in": "r²SCAN", "starting_structure": "a calculated one from the Alexandria database"}, "values": {"plasma_frequency_eV": 5.97, "rms_fermi_velocity_1e5_m_per_s": 5.07, "resistivity_times_mean_free_path_1e-16_ohm_m2": 10.1, "lowest_plasma_frequency_eV": 5.04, "highest_plasma_frequency_eV": 6.38, "resistivity_times_mean_free_path_along_best_axis_1e-16_ohm_m2": 9.04, "resistivity_times_mean_free_path_along_worst_axis_1e-16_ohm_m2": 13.0, "spin_polarisation_of_current_percent": 72}, "ground_state": {"method": "r²SCAN", "program": "dft", "energy_above_hull_meV_per_atom": 113, "magnetic_order": "ferromagnetic"}, "notes_on_the_results": {"notes": ["The plasma frequency is 6.38 eV in the ab plane and 5.04 along c, with a root mean square of 5.97.", "The resistivity times λ is 9.04 × 10⁻¹⁶ Ω m² in the ab plane and 13.0 along c, with a harmonic mean of 10.1.", "The mean plasma frequency is 5.53 eV for the majority spin and 2.25 eV for the minority spin, which add in squares. In these sums the two spins have 0.14 and 0.53 states per eV and atom, with root-mean-square velocities of 10.3 and 2.15 × 10⁵ m/s. With one relaxation time, the current's spin polarisation is 72%, in favour of the majority spin."]}, "run_times": {"this_property": ["r²SCAN single point with band energies, 3 runs (3 atoms, 6,561 k-points, spin-polarised): from 9 s (bands at 320 k-points) to 27 s (bands at 202 k-points) on 16 vCPUs, summing to 54 s.", "BoltzTraP2, band interpolation and Boltzmann transport, 2 runs (3 atoms): 12 s (5 bands, 202 irreducible k-points) and 13 s (6 bands, 582 irreducible k-points) on 4 vCPUs (AMD EPYC).", "Together these used 16 vCPU-minutes."]}}